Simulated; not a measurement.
{"formula": "La4Pd5Pt2", "space_group": "P2/m", "property": "optical response and colour of a metal", "method": {"name": "r²SCAN", "program": "dft", "known_error": "In our tests on 21 metals, its reflectance near 633 nm missed the measured one by 4 percentage points in the median, but by 19 to 28 in copper, TiN and AuAl₂, and in an earlier test by 38 in VN."}, "notes": ["The spectrum is that of independent particles, without local fields or spin–orbit coupling. The free electrons' damping isn't calculated, but taken as 0.1 eV. The transitions between bands are smeared by 0.1 eV, and their lifetimes, which would smooth peaks and dips, are left out.", "A reflectance is a flat surface's at normal incidence, and the colour is that of its mirror reflection in daylight. They and ε are means over polarisations. The film is free-standing and has that mean ε, and the sunlight is AM1.5G. The sphere is far smaller than the wavelength, and a value for a range is a mean over photon energy.", "r²SCAN misplaces the f levels of La, so the transitions from or to them are unreliable.", "The lowest plasmon is taken as the first energy at which ε₁ rises through zero with an ε₂ under 2, or under 5 if that zero is sharp. The strongest peak of energy loss can lie far higher. Over 8 eV ε₁ often grazes zero, so the plasmon can be many eV wide, and another zero could have counted. Its energy hasn't been tested against measurement."], "values": {"unscreened_plasma_energy_of_free_electrons_eV": 2.86, "least_unscreened_plasma_energy_over_polarisations_eV": 2.64, "polarisation_of_plasmon_and_onset": "in the direction in which the crystal conducts best", "lowest_plasmon_eV": 10.71, "interband_onset_eV": null, "reflectance_percent": {"450 nm": 45, "550 nm": 46, "633 nm": 44, "650 nm": 45}, "permittivity_at_633_nm": {"ε1": 5.7, "ε2": 14}, "interband_ε2": {"0.5 eV": 49, "0.75 eV": 25, "1 eV": 22, "1.25 eV": 21, "1.5 eV": 15, "2 eV": 14, "3 eV": 15, "5 eV": 9.4}, "colour_CIELAB": {"L*": 73, "a*": -1, "b*": 0, "C*": 1}, "sunlight_absorbed_by_an_opaque_piece_percent": 50, "daylight_through_a_10_nm_film_percent": 29, "width_of_hyperbolic_range_eV": 0.0, "absorption_of_a_small_sphere_in_water_um2_per_um3": {"400 to 700 nm": 13, "700 to 1350 nm": 6.5}, "mean_interband_ε2_from_800_to_2500_nm": 24}, "structure": {"cell": {"a": 7.245, "b": 4.013, "c": 8.542, "beta": 94.01}, "sites": [["La", "2m", 0.255, 0, 0.602], ["La", "2m", 0.2635, 0, 0.1211], ["Pd", "1b", 0, 0.5, 0], ["Pd", "2n", 0.0201, 0.5, 0.3264], ["Pd", "2n", 0.3393, 0.5, 0.8696], ["Pt", "2n", 0.4044, 0.5, 0.355]], "relaxed_in": "r²SCAN", "starting_structure": "a calculated one from the Alexandria database"}, "ground_state": {"method": "r²SCAN", "program": "dft", "energy_above_hull_meV_per_atom": 30, "magnetic_order": "none"}, "notes_on_the_results": {"notes": ["The free electrons' plasma energy is 2.86 eV (3.2 at 7° from c, 2.7 nearly perpendicular to the bc plane and 2.6 along b). The plasmon is given for light polarised in the direction in which the crystal conducts best. That polarisation's ε₁ first rises through zero at 1.11 eV, but with an ε₂ of 23 that is too damped to count as a plasmon. The lowest zero that is sharp, or has little loss, is the plasmon at 10.71 eV.", "For light polarised in the direction in which the crystal conducts best, the ε₂ of the transitions between bands is already over 1 at 0.3 eV, the lowest energy that is looked at, so no onset is given. A clear window, in which it stays under 1 just above the plasmon, is looked for only where the plasmon lies under 5 eV.", "At 633 nm, depending on the polarisation, the reflectance runs from 40 to 50%, a contrast of 10 points.", "The absorption of a small sphere of it in water has no strong, clear peak between 0.5 and 5 eV, but rises to 57 μm² per μm³ by 5 eV. The sphere's plasmon needs ε₁ near −3.5 and a small ε₂.", "From 3.71 eV to 4.17 eV, ε₁ is negative for one polarisation and positive for another, and that is the widest of several such stretches. But to count as hyperbolic it has to be larger in size than ε₂ in both, and no such range is 0.05 eV wide. Within that stretch it comes nearest at 3.88 eV, where ε is −1.1 + 13i at 43° from a and 1.3 + 15i along b."]}, "run_times": {"this_property": ["r²SCAN single point with independent-particle optics (11 atoms, 240 k-points, 120-point k-mesh for the optics, 240 bands, k·p interpolation between the k-points): 64 s on 16 vCPUs (AMD EPYC)."]}}